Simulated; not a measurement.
{"series": "dissociative adsorption, as the reaction changes (crystal: InP; face: (110); cover of the other sites: none; at two top atoms that face each other across a trough (bare In and bare P))", "what_changes": "the reaction", "about": "These values are gathered from the members' own records, and the series may have further members that aren't given here. A pair of members is compared in the methods that have both. The methods disagree on it if two put it in opposite orders, each by more than any stated margin, and it's otherwise too close to tell if one is within that margin. Signs are counted likewise. A percentage is null where the mean size is within the margin. Agreement between methods doesn't show that they're right.", "quantities": [{"quantity": "the barrier from the lowest earlier minimum on the surface to the saddle, in eV", "methods_and_checks": ["Plane-wave PAW DFT on slabs in the DFT code, with no zero-point terms. A learned potential proposed the structures, r²SCAN+rVV10 converged them, and any other method is a single point on those. This sort of step missed our check against measurements. Against 3 measured activation energies of hydrides' and HCl's sticking on Si(001) and Ge(001), with zero-point terms added and the lowest of our mechanisms for each, r²SCAN+rVV10 was off by 0.33 eV on average (98% of their mean size), and too low in each. On the same structures the error was 0.26 eV (77%) in HSE06-D3(BJ), 0.21 eV (62%) in rev-vdW-DF2, 0.19 eV (57%) in RPBE. An apparent activation energy of sticking is only a rough measure of the saddle's energy from the gas. RPBE has no dispersion term, so can put a state that dispersion binds, as it does a large adsorbed molecule, far too high. The methods' agreement is therefore also counted without it."], "members": [{"member": "CBr₄(g) → CBr₃* + Br*", "note": "Its own record lists a doubt. The program warned of one of its states in rev-vdW-DF2 and RPBE.", "r²SCAN+rVV10": 0.52, "HSE06-D3(BJ)": 0.71, "rev-vdW-DF2": 0.71, "RPBE": 0.95}, {"member": "Ga(C₂H₅)₃(g) → Ga(C₂H₅)₂* + C₂H₅*", "r²SCAN+rVV10": 0.1, "HSE06-D3(BJ)": 0.1, "rev-vdW-DF2": 0.1, "RPBE": 0.13, "ωB97M-V": 0.13}, {"member": "GaCl₃(g) → GaCl₂* + Cl*", "note": "No saddle was found, and the barrier is unknown."}, {"member": "Mg(C₅H₅)₂(g) → MgC₅H₅* + C₅H₅*", "note": "Its value was withheld."}, {"member": "Zn(CH₃)₂(g) → ZnCH₃* + CH₃*", "note": "Its value was withheld."}], "agreement": {"margin": 0.03, "all methods but RPBE": {"on_each_member's_sign": {"agree": 2, "disagree": 0}, "on_each_pair's_order": {"agree": 1, "disagree": 0}}, "all methods": {"on_each_member's_sign": {"agree": 2, "disagree": 0}, "on_each_pair's_order": {"agree": 1, "disagree": 0}}, "HSE06-D3(BJ) against r²SCAN+rVV10": {"on_each_member's_sign": {"agree": 2, "disagree": 0}, "on_each_pair's_order": {"agree": 1, "disagree": 0}, "mean_difference": 0.095, "mean_absolute_difference_as_percent_of_the_mean_size": 30.6, "mean_absolute_difference_in_changes_between_members_as_percent_of_their_mean_size": 45.2}, "rev-vdW-DF2 against r²SCAN+rVV10": {"on_each_member's_sign": {"agree": 2, "disagree": 0}, "on_each_pair's_order": {"agree": 1, "disagree": 0}, "mean_difference": 0.095, "mean_absolute_difference_as_percent_of_the_mean_size": 30.6, "mean_absolute_difference_in_changes_between_members_as_percent_of_their_mean_size": 45.2}, "RPBE against r²SCAN+rVV10": {"on_each_member's_sign": {"agree": 2, "disagree": 0}, "on_each_pair's_order": {"agree": 1, "disagree": 0}, "mean_difference": 0.23, "mean_absolute_difference_as_percent_of_the_mean_size": 74.2, "mean_absolute_difference_in_changes_between_members_as_percent_of_their_mean_size": 95.2}}}, {"quantity": "the largest rise on the whole way from the reactants to the products, any desorption included, in eV", "methods_and_checks": ["Plane-wave PAW DFT on slabs in the DFT code, with no zero-point terms. A learned potential proposed the structures, r²SCAN+rVV10 converged them, and any other method is a single point on those. This sort of step missed our check against measurements. Against 3 measured activation energies of hydrides' and HCl's sticking on Si(001) and Ge(001), with zero-point terms added and the lowest of our mechanisms for each, r²SCAN+rVV10 was off by 0.33 eV on average (98% of their mean size), and too low in each. On the same structures the error was 0.26 eV (77%) in HSE06-D3(BJ), 0.21 eV (62%) in rev-vdW-DF2, 0.19 eV (57%) in RPBE. An apparent activation energy of sticking is only a rough measure of the saddle's energy from the gas. RPBE has no dispersion term, so can put a state that dispersion binds, as it does a large adsorbed molecule, far too high. The methods' agreement is therefore also counted without it."], "members": [{"member": "CBr₄(g) → CBr₃* + Br*", "note": "Its own record lists a doubt. The program warned of one of its states in rev-vdW-DF2 and RPBE.", "r²SCAN+rVV10": 0.52, "HSE06-D3(BJ)": 0.71, "rev-vdW-DF2": 0.71, "RPBE": 1.04}, {"member": "Ga(C₂H₅)₃(g) → Ga(C₂H₅)₂* + C₂H₅*", "r²SCAN+rVV10": 0.1, "HSE06-D3(BJ)": 0.1, "rev-vdW-DF2": 0.1, "RPBE": 0.23, "ωB97M-V": 0.13}, {"member": "GaCl₃(g) → GaCl₂* + Cl*", "note": "No saddle was found, and the barrier is unknown."}, {"member": "Mg(C₅H₅)₂(g) → MgC₅H₅* + C₅H₅*", "note": "Its value was withheld."}, {"member": "Zn(CH₃)₂(g) → ZnCH₃* + CH₃*", "note": "Its value was withheld."}], "agreement": {"margin": 0.03, "all methods but RPBE": {"on_each_member's_sign": {"agree": 2, "disagree": 0}, "on_each_pair's_order": {"agree": 1, "disagree": 0}}, "all methods": {"on_each_member's_sign": {"agree": 2, "disagree": 0}, "on_each_pair's_order": {"agree": 1, "disagree": 0}}, "HSE06-D3(BJ) against r²SCAN+rVV10": {"on_each_member's_sign": {"agree": 2, "disagree": 0}, "on_each_pair's_order": {"agree": 1, "disagree": 0}, "mean_difference": 0.095, "mean_absolute_difference_as_percent_of_the_mean_size": 30.6, "mean_absolute_difference_in_changes_between_members_as_percent_of_their_mean_size": 45.2}, "rev-vdW-DF2 against r²SCAN+rVV10": {"on_each_member's_sign": {"agree": 2, "disagree": 0}, "on_each_pair's_order": {"agree": 1, "disagree": 0}, "mean_difference": 0.095, "mean_absolute_difference_as_percent_of_the_mean_size": 30.6, "mean_absolute_difference_in_changes_between_members_as_percent_of_their_mean_size": 45.2}, "RPBE against r²SCAN+rVV10": {"on_each_member's_sign": {"agree": 2, "disagree": 0}, "on_each_pair's_order": {"agree": 1, "disagree": 0}, "mean_difference": 0.325, "mean_absolute_difference_as_percent_of_the_mean_size": 104.8, "mean_absolute_difference_in_changes_between_members_as_percent_of_their_mean_size": 92.9}}}, {"quantity": "the saddle's energy from the gas, in eV", "methods_and_checks": ["Plane-wave PAW DFT on slabs in the DFT code, with no zero-point terms. A learned potential proposed the structures, r²SCAN+rVV10 converged them, and any other method is a single point on those. This sort of step missed our check against measurements. Against 3 measured activation energies of hydrides' and HCl's sticking on Si(001) and Ge(001), with zero-point terms added and the lowest of our mechanisms for each, r²SCAN+rVV10 was off by 0.33 eV on average (98% of their mean size), and too low in each. On the same structures the error was 0.26 eV (77%) in HSE06-D3(BJ), 0.21 eV (62%) in rev-vdW-DF2, 0.19 eV (57%) in RPBE. An apparent activation energy of sticking is only a rough measure of the saddle's energy from the gas. RPBE has no dispersion term, so can put a state that dispersion binds, as it does a large adsorbed molecule, far too high. The methods' agreement is therefore also counted without it."], "members": [{"member": "CBr₄(g) → CBr₃* + Br*", "note": "Its own record lists a doubt. The program warned of one of its states in rev-vdW-DF2 and RPBE.", "r²SCAN+rVV10": -0.23, "HSE06-D3(BJ)": -0.16, "rev-vdW-DF2": 0.05, "RPBE": 1.04}, {"member": "Ga(C₂H₅)₃(g) → Ga(C₂H₅)₂* + C₂H₅*", "r²SCAN+rVV10": -1.46, "HSE06-D3(BJ)": -1.58, "rev-vdW-DF2": -1.17, "RPBE": 0.23, "ωB97M-V": -1.39}, {"member": "GaCl₃(g) → GaCl₂* + Cl*", "note": "No saddle was found, and the barrier is unknown."}, {"member": "Mg(C₅H₅)₂(g) → MgC₅H₅* + C₅H₅*", "note": "Its value was withheld."}, {"member": "Zn(CH₃)₂(g) → ZnCH₃* + CH₃*", "note": "Its value was withheld."}], "agreement": {"margin": 0.03, "all methods but RPBE": {"on_each_member's_sign": {"agree": 1, "disagree": 1}, "on_each_pair's_order": {"agree": 1, "disagree": 0}}, "all methods": {"on_each_member's_sign": {"agree": 0, "disagree": 2}, "on_each_pair's_order": {"agree": 1, "disagree": 0}}, "HSE06-D3(BJ) against r²SCAN+rVV10": {"on_each_member's_sign": {"agree": 2, "disagree": 0}, "on_each_pair's_order": {"agree": 1, "disagree": 0}, "mean_difference": -0.025, "mean_absolute_difference_as_percent_of_the_mean_size": 11.2, "mean_absolute_difference_in_changes_between_members_as_percent_of_their_mean_size": 15.4}, "rev-vdW-DF2 against r²SCAN+rVV10": {"on_each_member's_sign": {"agree": 1, "disagree": 1}, "on_each_pair's_order": {"agree": 1, "disagree": 0}, "mean_difference": 0.285, "mean_absolute_difference_as_percent_of_the_mean_size": 33.7, "mean_absolute_difference_in_changes_between_members_as_percent_of_their_mean_size": 0.8}, "RPBE against r²SCAN+rVV10": {"on_each_member's_sign": {"agree": 0, "disagree": 2}, "on_each_pair's_order": {"agree": 1, "disagree": 0}, "mean_difference": 1.48, "mean_absolute_difference_as_percent_of_the_mean_size": 175.1, "mean_absolute_difference_in_changes_between_members_as_percent_of_their_mean_size": 34.1}}}, {"quantity": "the adsorption energy, in eV", "methods_and_checks": ["Plane-wave PAW DFT on slabs in the DFT code, with no zero-point terms. A learned potential proposed the structures, r²SCAN+rVV10 converged them, and any other method is a single point on those. This sort of step missed our check against measurements. Against 3 measured activation energies of hydrides' and HCl's sticking on Si(001) and Ge(001), with zero-point terms added and the lowest of our mechanisms for each, r²SCAN+rVV10 was off by 0.33 eV on average (98% of their mean size), and too low in each. On the same structures the error was 0.26 eV (77%) in HSE06-D3(BJ), 0.21 eV (62%) in rev-vdW-DF2, 0.19 eV (57%) in RPBE. An apparent activation energy of sticking is only a rough measure of the saddle's energy from the gas. RPBE has no dispersion term, so can put a state that dispersion binds, as it does a large adsorbed molecule, far too high. The methods' agreement is therefore also counted without it."], "members": [{"member": "CBr₄(g) → CBr₃* + Br*", "note": "Its own record lists a doubt.", "r²SCAN+rVV10": -0.74, "HSE06-D3(BJ)": -0.86, "rev-vdW-DF2": -0.66, "RPBE": 0.1}, {"member": "Ga(C₂H₅)₃(g) → Ga(C₂H₅)₂* + C₂H₅*", "r²SCAN+rVV10": -1.55, "HSE06-D3(BJ)": -1.69, "rev-vdW-DF2": -1.27, "RPBE": 0.1, "ωB97M-V": -1.52}, {"member": "GaCl₃(g) → GaCl₂* + Cl*", "note": "Its own record lists a doubt. In its lowest product a fragment is also bonded to a further atom of the surface, and other members may have missed such a form. Its reaction energy is for the product in which GaCl₂ goes to the In atom and Cl to the P atom, and its other values are for a path on which GaCl₂ goes to the P atom and Cl to the In atom.", "r²SCAN+rVV10": -2.54, "HSE06-D3(BJ)": -2.71, "rev-vdW-DF2": -2.25, "RPBE": -1.28, "ωB97M-V": -2.54}, {"member": "Mg(C₅H₅)₂(g) → MgC₅H₅* + C₅H₅*", "note": "Its own record lists a doubt. ", "r²SCAN+rVV10": -1.1, "HSE06-D3(BJ)": -1.34, "rev-vdW-DF2": -0.95, "RPBE": 0.22, "ωB97M-V": -1.16}, {"member": "Zn(CH₃)₂(g) → ZnCH₃* + CH₃*", "r²SCAN+rVV10": -0.99, "HSE06-D3(BJ)": -1.05, "rev-vdW-DF2": -0.63, "RPBE": 0.31, "ωB97M-V": -0.96}], "agreement": {"margin": 0.03, "all methods but RPBE": {"on_each_member's_sign": {"agree": 5, "disagree": 0}, "on_each_pair's_order": {"agree": 9, "disagree": 0, "too_close_to_tell": 1}}, "all methods": {"on_each_member's_sign": {"agree": 1, "disagree": 4}, "on_each_pair's_order": {"agree": 7, "disagree": 2, "too_close_to_tell": 1}}, "HSE06-D3(BJ) against r²SCAN+rVV10": {"on_each_member's_sign": {"agree": 5, "disagree": 0}, "on_each_pair's_order": {"agree": 10, "disagree": 0}, "mean_difference": -0.146, "mean_absolute_difference_as_percent_of_the_mean_size": 10.5, "mean_absolute_difference_in_changes_between_members_as_percent_of_their_mean_size": 9.9}, "rev-vdW-DF2 against r²SCAN+rVV10": {"on_each_member's_sign": {"agree": 5, "disagree": 0}, "on_each_pair's_order": {"agree": 9, "disagree": 0, "too_close_to_tell": 1}, "mean_difference": 0.232, "mean_absolute_difference_as_percent_of_the_mean_size": 16.8, "mean_absolute_difference_in_changes_between_members_as_percent_of_their_mean_size": 16.8}, "ωB97M-V against r²SCAN+rVV10": {"on_each_member's_sign": {"agree": 4, "disagree": 0}, "on_each_pair's_order": {"agree": 6, "disagree": 0}, "mean_difference": 0.0, "mean_absolute_difference_as_percent_of_the_mean_size": 1.9, "mean_absolute_difference_in_changes_between_members_as_percent_of_their_mean_size": 5.9}, "RPBE against r²SCAN+rVV10": {"on_each_member's_sign": {"agree": 1, "disagree": 4}, "on_each_pair's_order": {"agree": 7, "disagree": 2, "too_close_to_tell": 1}, "mean_difference": 1.27, "mean_absolute_difference_as_percent_of_the_mean_size": 92.1, "mean_absolute_difference_in_changes_between_members_as_percent_of_their_mean_size": 40.4}}}, {"quantity": "the reaction energy, in eV", "methods_and_checks": ["Plane-wave PAW DFT on slabs in the DFT code, with no zero-point terms. A learned potential proposed the structures, r²SCAN+rVV10 converged them, and any other method is a single point on those. This sort of step missed our check against measurements. Against 3 measured activation energies of hydrides' and HCl's sticking on Si(001) and Ge(001), with zero-point terms added and the lowest of our mechanisms for each, r²SCAN+rVV10 was off by 0.33 eV on average (98% of their mean size), and too low in each. On the same structures the error was 0.26 eV (77%) in HSE06-D3(BJ), 0.21 eV (62%) in rev-vdW-DF2, 0.19 eV (57%) in RPBE. An apparent activation energy of sticking is only a rough measure of the saddle's energy from the gas. RPBE has no dispersion term, so can put a state that dispersion binds, as it does a large adsorbed molecule, far too high. The methods' agreement is therefore also counted without it."], "members": [{"member": "CBr₄(g) → CBr₃* + Br*", "note": "Its own record lists a doubt.", "r²SCAN+rVV10": -2.11, "HSE06-D3(BJ)": -2.36, "rev-vdW-DF2": -1.85, "RPBE": -0.68}, {"member": "Ga(C₂H₅)₃(g) → Ga(C₂H₅)₂* + C₂H₅*", "r²SCAN+rVV10": -1.5, "HSE06-D3(BJ)": -1.64, "rev-vdW-DF2": -1.23, "RPBE": 0.14, "ωB97M-V": -1.48}, {"member": "GaCl₃(g) → GaCl₂* + Cl*", "note": "Its own record says why its value may be off, so it's left out here."}, {"member": "Mg(C₅H₅)₂(g) → MgC₅H₅* + C₅H₅*", "note": "Its value was withheld."}, {"member": "Zn(CH₃)₂(g) → ZnCH₃* + CH₃*", "note": "In RPBE another of its products lies lower.", "r²SCAN+rVV10": -1.05, "HSE06-D3(BJ)": -1.15, "rev-vdW-DF2": -0.78, "RPBE": 0.04, "ωB97M-V": -1.04}], "agreement": {"margin": 0.03, "all methods but RPBE": {"on_each_member's_sign": {"agree": 3, "disagree": 0}, "on_each_pair's_order": {"agree": 3, "disagree": 0}}, "all methods": {"on_each_member's_sign": {"agree": 1, "disagree": 2}, "on_each_pair's_order": {"agree": 2, "disagree": 1}}, "HSE06-D3(BJ) against r²SCAN+rVV10": {"on_each_member's_sign": {"agree": 3, "disagree": 0}, "on_each_pair's_order": {"agree": 3, "disagree": 0}, "mean_difference": -0.163, "mean_absolute_difference_as_percent_of_the_mean_size": 10.5, "mean_absolute_difference_in_changes_between_members_as_percent_of_their_mean_size": 14.2}, "rev-vdW-DF2 against r²SCAN+rVV10": {"on_each_member's_sign": {"agree": 3, "disagree": 0}, "on_each_pair's_order": {"agree": 3, "disagree": 0}, "mean_difference": 0.267, "mean_absolute_difference_as_percent_of_the_mean_size": 17.2, "mean_absolute_difference_in_changes_between_members_as_percent_of_their_mean_size": 0.9}, "ωB97M-V against r²SCAN+rVV10": {"on_each_member's_sign": {"agree": 2, "disagree": 0}, "on_each_pair's_order": {"agree": 1, "disagree": 0}, "mean_difference": 0.015, "mean_absolute_difference_as_percent_of_the_mean_size": 1.2, "mean_absolute_difference_in_changes_between_members_as_percent_of_their_mean_size": 2.2}, "RPBE against r²SCAN+rVV10": {"on_each_member's_sign": {"agree": 1, "disagree": 2}, "on_each_pair's_order": {"agree": 2, "disagree": 1}, "mean_difference": 1.39, "mean_absolute_difference_as_percent_of_the_mean_size": 89.3, "mean_absolute_difference_in_changes_between_members_as_percent_of_their_mean_size": 51.9}}}]}